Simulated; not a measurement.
{"formula": "C6H6CuN2O4", "space_group": "C2/c", "property": "effective masses", "method": {"name": "r²SCAN+rVV10 without spin–orbit coupling or phonons, as the bare bands' conductivity masses, averaged over each edge's carriers at 300 K", "program": "The DFT code and BoltzTraP2 26.3.1", "known_error": "We have no test on magnets or on bands as narrow as its electrons' and holes', whose masses depend strongly on the functional, and whose real carriers often hop as small polarons."}, "notes": ["A carrier's mass is the harmonic mean over directions.", "The distance to the next band is the least at one k-point, among the states within 0.1 eV of the edge.", "The moments are held in their order, which a real crystal may have lost at 300 K. Another order, even of nearly the same energy, can halve or double a heavy mass.", "Values are capped at 50 mₑ. A heavier mass is only rough, and the interpolation's noise can make it far too light.", "The remaining notes are on the crystal's structure and ground state.", "Another structure of this formula may hold other molecules, as an isomer does, and then isn't a form of the same compound.", "r²SCAN binds monovalent Cu in oxides too weakly against divalent Cu and the metal, by about 0.1 eV for each Cu atom in our test against measurement. So it makes Cu₂O unstable against CuO and Cu, though the real one is stable.", "Without a U, the gap in r²SCAN+rVV10 of a compound with moments on an open d shell can be several times too narrow.", "r²SCAN+rVV10 can choose the wrong magnetic order, or give one to a crystal that really has none."], "caution": "Some of these results are doubtful; see the notes after them.", "structure": {"cell": {"a": 11.298, "b": 7.539, "c": 8.48, "beta": 94.38}, "sites": [["Cu", "4c", 0.25, 0.25, 0], ["C", "8f", 0.0012, 0.1749, 0.4744], ["C", "8f", 0.1038, 0.0744, 0.4708], ["C", "8f", 0.1631, 0.4703, 0.2478], ["O", "8f", 0.1427, 0.4875, 0.885], ["O", "8f", 0.2201, 0.3311, 0.2141], ["N", "8f", 0.102, 0.1002, 0.9965], ["H", "8f", 0.0031, 0.3166, 0.4551], ["H", "8f", 0.1308, 0.4441, 0.6484], ["H", "8f", 0.1873, 0.1351, 0.4471]], "relaxed_in": "r²SCAN+rVV10", "starting_structure": "a measured one from the Crystallography Open Database"}, "values": {"electron_mass_mₑ": "over 50", "electron_masses_by_direction_mₑ": {"along b": 46, "along c": "over 50", "normal to the bc plane": "over 50"}, "electron_density_of_states_mass_mₑ": 18, "effective_density_of_conduction_states_at_300_K_per_cm3": 2e+21, "distance_to_the_next_conduction_band_of_its_spin_eV": 0.0, "hole_mass_mₑ": 8.1, "hole_masses_by_direction_mₑ": {"along b": 5.3, "along c": 6.4, "normal to the bc plane": 39}, "hole_density_of_states_mass_mₑ": 5.3, "effective_density_of_valence_states_at_300_K_per_cm3": 3.1e+20, "distance_to_the_next_valence_band_of_its_spin_eV": 0.0}, "ground_state": {"method": "r²SCAN+rVV10", "program": "dft", "energy_above_hull_meV_per_atom": 255, "magnetic_order": "antiferromagnetic"}, "notes_on_the_results": {"notes": ["Electrons: 46.1 mₑ along b, 56 along c and 2100 normal to the bc plane, with a harmonic mean of 75. Their density-of-states mass, with all bands and valleys, is 18.3 mₑ. At the edge's own wavevector, the next band of its spin lies 0.07 eV higher. Among the states within 0.1 eV of the edge, that vertical distance falls to zero.", "HSE06 puts a band edge in another valley, so the masses may differ from these.", "The gap of these bands, 1.58 eV, is well under HSE06's, 3.72, but HSE06 can overstate the gaps of such compounds, so either may be the nearer.", "The magnetic cell is twice as large as the crystal's primitive cell. That folds the bands, so the next band can be the same one, brought from another wavevector.", "The remaining notes are on the crystal's structure and ground state.", "Its volume ends 5% smaller than in the measured structure from which it began.", "Another structure of this formula, a measured one (COD 4308564) in space group C2/c too but with its atoms arranged differently, lies 10 meV per atom below the crystal."]}, "run_times": {"this_property": ["r²SCAN+rVV10 single point with band energies, 5 runs (76 atoms, 60 k-points, spin-polarised): from 41 s (bands at 27 k-points) to 3.9 min (bands at 320 k-points) on 16 vCPUs (AMD EPYC), summing to 12 min.", "BoltzTraP2, band interpolation and Boltzmann transport (76 atoms, 20 bands, 156 irreducible k-points): 3 s on 4 vCPUs (AMD EPYC).", "Together these used 3.2 vCPU-hours."]}}